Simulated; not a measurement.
{"formula": "Ti4RhC2S", "space_group": "P-6m2", "property": "orbital make-up of the electronic states", "method": {"name": "r²SCAN, with Löwdin's projections of the states", "program": "our DFT code", "known_error": "In our tests on 61 crystals, our DFT code and VASP agreed within 0.05 eV on a centre and 1 point on a share nine times in ten, but another choice of orbitals often changes a share by 10 to 60% of itself, and typically moves a centre by 0.1 eV, or by 0.3 for an early metal's d and 0.7 for a metal's p."}, "notes": ["Our DFT code projects the states on free atoms' orbitals, made orthogonal by Löwdin's method, and our own script averages over energy, so counts and shares are approximate.", "A shell's centre is the mean energy of the middle 80% of its filled states, over all its element's atoms, and its marks are the means around their 10% and 90% points. Its count includes its share of the bonds, so a formally empty shell has one too.", "Energies are from the Fermi level, and states are counted down to −12 eV, or −17 for Ti 3d, C 2p and S 3p. A shell may have gaps between its marks, so its centre is a mean and needn't be a level. Weight in a distant band can pull a mark far out, and the centre too.", "Densities of states are of both spins, and are converged to about 5%, except beside narrow peaks and in dips. Those at the Fermi level are averaged over about 0.1 eV, so beside a steep edge they take in its tail.", "The rest of the states lies in shells that aren't named, such as most elements' outer s, or in no orbital, as between the atoms. Most metals' empty p shells aren't projected on, so their neighbours' counts and shares take in part of that weight."], "values": {"filled_shells": {"Ti 3d": {"electrons_per_atom": 2.8, "centre_eV": -2.94, "lower_mark_eV": -7.4, "upper_mark_eV": -0.4}, "Rh 4d": {"electrons_per_atom": 8.4, "centre_eV": -2.72, "lower_mark_eV": -4.1, "upper_mark_eV": -1.1}, "C 2p": {"electrons_per_atom": 3.4, "centre_eV": -3.65, "lower_mark_eV": -5.2, "upper_mark_eV": -2.4}, "S 3p": {"electrons_per_atom": 4.6, "centre_eV": -5.19, "lower_mark_eV": -7.1, "upper_mark_eV": -2.7}}, "states_at_the_fermi_level_per_eV_per_atom": 0.27, "mean_states_per_eV_per_atom_in_ranges_from_the_fermi_level": {"−1.5 to 0 eV": 0.41, "−0.3 to 0 eV": 0.42, "0 to 0.3 eV": 0.47, "0 to 1.5 eV": 0.56}, "shares_at_the_fermi_level_percent": {"Ti 3d": 67, "Rh 4d": 18, "C 2p": 3, "S 3p": 1, "the rest": 11}, "states_at_the_fermi_level_per_eV_per_atom_of_its_element": {"Ti 3d": 0.36, "Rh 4d": 0.4, "C 2p": 0.035, "S 3p": 0.023}}, "structure": {"cell": {"a": 3.105, "c": 12.029}, "sites": [["Ti", "2g", 0, 0, 0.358], ["Ti", "2h", "1/3", "2/3", 0.1647], ["Rh", "1a", 0, 0, 0], ["C", "2i", "2/3", "1/3", 0.2611], ["S", "1d", "1/3", "2/3", 0.5]], "relaxed_in": "r²SCAN", "starting_structure": "a calculated one from the Open Quantum Materials Database"}, "ground_state": {"method": "r²SCAN", "program": "our DFT code", "energy_above_hull_meV_per_atom": 84, "magnetic_order": "none"}, "notes_on_the_results": {"notes": ["Within 1.5 eV of the Fermi level the density of states, per eV and atom and averaged over about 0.1 eV, is highest (0.74) at +0.30 eV. Within 1.5 eV of the Fermi level it is lowest (0.24) at −1.15 eV."]}, "run_times": {"this_property": ["Our DFT code, r²SCAN single point with density of states (8 atoms, 507 k-points, 3,456-point k-mesh for the density of states): 45 s on 4 vCPUs (AMD EPYC)."]}}